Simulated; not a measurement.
{"formula": "GdCoSi2", "space_group": "Cmcm", "property": "plasma frequency and Fermi velocity", "method": {"name": "r²SCAN", "program": "The DFT code and BoltzTraP2 26.3.1", "known_error": "In our tests on 28 metals, its plasma frequencies missed the measured ones by 13% in the median and were mostly too high, most of all in the magnets Fe and FeSn, at 1.7 and 2.6 times the measured."}, "notes": ["The sums over the Fermi surface are at 300 K, without spin–orbit coupling, averaged over magnetic domains. The plasma frequency is Drude's, unscreened. All electrons are taken to have one mean free path λ, which isn't calculated. Correlations that make electrons heavier are left out.", "These are the figures of the magnetic order that is given, and can change much with that order.", "The remaining notes are on the crystal's structure and ground state.", "r²SCAN can choose the wrong magnetic order in a metal."], "caution": "Some of these results are doubtful; see the notes after them.", "values": {"plasma_frequency_eV": 3.46, "rms_fermi_velocity_1e5_m_per_s": 4.26, "resistivity_times_mean_free_path_1e-16_ohm_m2": 18.9, "lowest_plasma_frequency_eV": 2.18, "highest_plasma_frequency_eV": 4.32, "resistivity_times_mean_free_path_along_best_axis_1e-16_ohm_m2": 13.1, "resistivity_times_mean_free_path_along_worst_axis_1e-16_ohm_m2": 39.8}, "structure": {"cell": {"a": 4.052, "b": 16.2, "c": 3.983}, "sites": [["Gd", "4c", 0, 0.1082, 0.25], ["Co", "4c", 0, 0.3201, 0.25], ["Si", "4c", 0, 0.457, 0.25], ["Si", "4c", 0, 0.75, 0.25]], "relaxed_in": "r²SCAN", "starting_structure": "a calculated one from the Open Quantum Materials Database"}, "ground_state": {"method": "r²SCAN", "program": "dft", "energy_above_hull_meV_per_atom": 0, "magnetic_order": "antiferromagnetic"}, "notes_on_the_results": {"notes": ["The plasma frequency is 4.32 eV along c, 3.53 along a and 2.18 along b, with a root mean square of 3.46. On their own k-mesh, these sums have 0.41 states per eV and atom at the Fermi level.", "The resistivity times λ is 13.1 × 10⁻¹⁶ Ω m² along c, 17.5 along a and 39.8 along b, with a harmonic mean of 18.9.", "A check of the slopes at some points suggests that the interpolation makes the plasma frequency about 5% too low."]}, "run_times": {"this_property": ["r²SCAN single point with band energies, 39 runs (16 atoms, 384 k-points, spin-polarised): from 57 s (bands at 141 k-points) to 2.1 min (bands at 406 k-points) on 16 vCPUs (AMD EPYC), summing to 61 min.", "BoltzTraP2, band interpolation and Boltzmann transport, 3 runs (16 atoms, 16 bands): from 5 s (141 irreducible k-points) to 7 s (1,124 irreducible k-points) on 4 vCPUs (AMD EPYC), summing to 18 s.", "BoltzTraP2, band interpolation and Boltzmann transport, 2 runs (16 atoms, 16 bands): 33 s (3,242 irreducible k-points) and 2.5 min (9,452 irreducible k-points) on 32 vCPUs (AMD EPYC).", "Together these used 18 vCPU-hours."]}}